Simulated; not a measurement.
{"subject": "A step of wet etching: the Si–Si bond of SiH(SiH₃)₂–SiH₃, attacked in water by water, helped by F⁻, with 3 further water molecules", "context": "The cluster is a free molecule that stands for one site of silicon, with no lattice to hold it. The etchant is met in ammonium fluoride. Clusters and etchants are crossed systematically, so this needn't be a workable etch, and one step's rate isn't a film's etch rate.", "cluster_smiles": "[SiH3][SiH:1]([SiH3])[SiH3:2]", "etchant_smiles": "[OH2:3].[F-]", "numbered_atoms": "1 is the centre, 2 leaves it, and 3 or an atom like it attacks. Protons on N, O, S and halogens are free to move, so the names are of the starting forms.", "total_charge": -1, "method": {"search": "A learned potential (OrbMol-v2), with a correction for the solvent that we fitted to DFT, searched at random for the complexes, intermediates and saddles, with protons passing directly or by way of the other molecules. It kept only paths on which the named etchant breaks the named bond, though a water may bind the centre too, and which leave the cluster's other bonds whole. So an attack by another of the molecules, on another bond or on a capping group may be faster. Most of that search ran on a quicker network that we taught to copy the potential, which then refined the lowest. All structures are closed shells, so no path by way of radicals, or of the solid's own electrons and holes, was searched.", "structures_and_vibrations": "B3LYP-D4 in PySCF, in a C-PCM continuum of water with SMD's radii (but at least 2 Å for metals), then converged the lowest candidates, followed each saddle downhill to both its ends by relaxations in short steps, and gave the vibrations, by differences of its forces. Its basis is def2-SVP on H to F, and def2-TZVP on heavier atoms without the main groups' f functions, with diffuse functions on N, chalcogens and halogens. Every structure, vibration and energy here is from DFT or beyond. ", "energies": "Final energies are single points by PySCF, in the def2-TZVPD basis with density fitting, in SMD's continuum of water at 25 °C, with SMD18's radii for Br and I and at least 2 Å for each metal. Elements past Kr have def2's scalar-relativistic core potentials, and there is no other relativity, no spin–orbit coupling and no counterpoise correction. The second continuum is C-PCM, with 1.2 times the van der Waals radii (1.32 Å for H, and at least 2.4 Å for metals) and no surface tensions. The values in a vacuum are on the same structures. There most ions with two or more negative charges don't bind their last electrons, which only the basis holds in. CCSD(T) is a composite estimate of its basis limit in a vacuum, with ωB97M-V's solvation energy added: Hartree–Fock in quadruple zeta, MP2's correlation extrapolated from triple and quadruple zeta (both by PySCF), and Psi4's DLPNO-CCSD(T) less its local MP2 in triple zeta, with its normal cut-offs, but for a tight one on pairs and looser ones on triples. The bases are jun-cc-pV(n+d)Z for H, B to F and Al to Cl, cc-pwCVnZ for the d block, and aug-cc-pwCVnZ less its highest diffuse shell for the heavier p block, with core potentials from Cu on. The d block's outer cores and the heavier p block's d shells are correlated, and other cores are frozen. On 14 small reactions of ours, the local approximation was 0.014 eV (0.6% of their mean size) from canonical CCSD(T) on average, and at most 0.04 eV (3%), and bound every complex a little too weakly.", "charges_and_bond_orders": "Charges, Wiberg's bond orders (both in intrinsic atomic orbitals) and frontier levels are ωB97M-V's in SMD. Atoms are numbered by their lines in that point's own structure, and angles are in degrees.", "free_energies": "A free energy adds to each method's energy the zero-point and thermal terms of a rigid rotor and harmonic oscillator, with Grimme's free-rotor entropy for soft modes, at 1 mol/L. Each state is the lowest arrangement that was found for it, with no symmetry number or entropy of conformers, so values are for one bond. Changes of conformer and of hydrogen bonds, the moves of protons away from an intermediate's centre or within the reactants' and products' complexes, and a metal's uptake of water are all taken to be fast.", "barriers_and_rates": "The barrier is the largest rise in free energy along the path, from the separate reactants, their complex, or any intermediate that is reached before that rise's top. B3LYP-D4, with estimated thermal terms, judges which minima off the path are so reached. But where such a minimum seemed deep enough to raise the barrier, and its way in lay within about 30 kJ/mol of that top, ωB97M-V at 25 °C settles it for all methods. Every method's barrier is along the path that is lowest by ωB97M-V, which needn't be its own lowest. Rates are Eyring's, with no tunnelling or recrossing. The continuum is that of pure water at 25 °C at every temperature, which is a rough stand-in for a hot or concentrated bath, and its own entropy is counted in the energy. Bringing molecules together costs a gas's entropy here, so a barrier from the separate reactants probably grows too fast with temperature, by roughly 15 kJ/mol in 100 K, and these rates give no reliable activation energy."}, "known_errors": "These calculations missed their check against measurements, in every method. On 31 measured rates of molecules in water, ωB97M-V's barriers are 13 kJ/mol (17%) off on average, which is over a hundredfold in rate. It orders 49 of 53 clearly different pairs of molecules' rates rightly, but its differences are about as far off as the measured ones are large. Against 19 etch rates of Si, Ge and their compounds, each taken as one site's barrier, it's 27 kJ/mol (30%) off, and orders only 16 of 21 clear pairs rightly, so it doesn't predict selectivities. Its 22 activation energies are 30 kJ/mol (51%) too low on average. No molecule tested an oxidation, fluoride's attack on Si, or any bond of Si or Ge but Si–O, and nothing tested HfO₂, ZrO₂, a low-k film or any III–V compound but AlN. For Si–Si and Si–H bonds, ωB97M-V's barriers are 4 kJ/mol (5%) off on average against five etch rates of silicon, in baths with no oxidant. Water's own path also runs in such a bath, so a barrier above water's doesn't mean that this etchant slows the step. In our own tests, three new searches in place of the one, with an earlier and less thorough way of following them up, moved 102 barriers by 4 kJ/mol (6%) on average, 13 of them by over 10, and by at most 26. Converging and vibrating the structures again in a triple-zeta basis on every atom moved 21 smaller cases' barriers by 1.2 kJ/mol (1.4%) on average, and by at most 4. The forces leave out the grid's response. Adding it, on a finer grid, moved 34 structures' free energies by 0.3 kJ/mol on average (0.4% of a typical barrier), and by at most 3.", "separate_reactants": {"about": "The zero of every level is the cluster alone at 1 mol/L, and the etchant together with its waters at 1 mol/L, each in the continuum. The etchant's waters are arranged as in a further search, for forms with fewer hydrogen bonds, whose softer vibrations lower the free energy. ", "cluster": {"centre": "Si2", "centre's_charge": -0.0, "centre's_neighbours": [{"atoms": "Si2–Si4", "group": "SiH₃, which leaves", "length_ang": 2.346, "bond_order": 1.0, "charge": 0.41}, {"atoms": "Si2–Si1", "group": "SiH₃", "length_ang": 2.346, "bond_order": 1.0, "charge": 0.41, "angle_from_the_leaving_atom": 110}, {"atoms": "Si2–Si3", "group": "SiH₃", "length_ang": 2.346, "bond_order": 1.0, "charge": 0.41, "angle_from_the_leaving_atom": 110}, {"atoms": "Si2–H8", "group": "H", "length_ang": 1.491, "bond_order": 0.96, "charge": -0.09, "angle_from_the_leaving_atom": 109}], "highest_filled_eV": -9.767, "lowest_empty_eV": 1.078}, "etchant_with_its_waters": {"molecules": "F⁻ + 4 H₂O", "highest_filled_eV": -11.175, "imaginary_modes_counted_as_real_per_cm": ["52i", "10i"]}}, "mechanism": "associative: the centre takes a new group, and the bond breaks afterwards", "lowest_path_found": [{"point": "the reactants' complex", "molecules": "Si₄H₁₀ + F⁻ + 4 H₂O", "free_energy_at_25_C_kJ_per_mol": {"ωB97M-V": 47.1, "PBE0-D3(BJ)": 45.9, "r²SCAN-D4": 44.6, "LC-ωPBE-D3(BJ)": 48.9, "CCSD(T)": 51.9, "ωB97M-V in C-PCM": 50.6}, "energy_without_thermal_terms_by_ωB97M-V_kJ_per_mol": -23.5, "centre": "Si2", "centre's_charge": -0.0, "centre's_neighbours": [{"atoms": "Si2–Si4", "group": "SiH₃, which leaves", "length_ang": 2.346, "bond_order": 1.0, "charge": 0.41}, {"atoms": "Si2–Si1", "group": "SiH₃", "length_ang": 2.348, "bond_order": 1.0, "charge": 0.41, "angle_from_the_leaving_atom": 109}, {"atoms": "Si2–Si3", "group": "SiH₃", "length_ang": 2.348, "bond_order": 1.0, "charge": 0.41, "angle_from_the_leaving_atom": 110}, {"atoms": "Si2–H13", "group": "H", "length_ang": 1.492, "bond_order": 0.96, "charge": -0.09, "angle_from_the_leaving_atom": 109}], "imaginary_modes_counted_as_real_per_cm": ["19i"]}, {"point": "saddle 1", "what": "Between the two ends of its descents, Si2–O7 forms, H23 moves from O8 to F6 and H25 moves from O7 to O8.", "unstable_mode_per_cm": "111i", "that_mode_mostly_changes": ["Si2–O7"], "free_energy_at_25_C_kJ_per_mol": {"ωB97M-V": 127.9, "PBE0-D3(BJ)": 124.8, "r²SCAN-D4": 118.8, "LC-ωPBE-D3(BJ)": 134.1, "CCSD(T)": 141.0, "ωB97M-V in C-PCM": 112.0}, "energy_without_thermal_terms_by_ωB97M-V_kJ_per_mol": 52.8, "centre": "Si2", "centre's_charge": 0.13, "centre's_neighbours": [{"atoms": "Si2–Si4", "group": "SiH₃, which leaves", "length_ang": 2.338, "bond_order": 0.99, "charge": 0.4}, {"atoms": "Si2–Si1", "group": "SiH₃", "length_ang": 2.338, "bond_order": 0.99, "charge": 0.4, "angle_from_the_leaving_atom": 119}, {"atoms": "Si2–Si3", "group": "SiH₃", "length_ang": 2.338, "bond_order": 0.98, "charge": 0.4, "angle_from_the_leaving_atom": 119}, {"atoms": "Si2–O7", "group": "OH", "length_ang": 2.231, "bond_order": 0.19, "charge": -0.89, "hydrogen_bonds_accepted": 2, "angle_from_the_leaving_atom": 87}, {"atoms": "Si2–H13", "group": "H", "length_ang": 1.553, "bond_order": 0.8, "charge": -0.24, "angle_from_the_leaving_atom": 92}], "other_changing_bonds": [{"atoms": "F6–H23", "length_ang": 1.04, "bond_order": 0.51}, {"atoms": "O7–H25", "length_ang": 1.516, "bond_order": 0.21}, {"atoms": "O8–H23", "length_ang": 1.352, "bond_order": 0.31}, {"atoms": "O8–H25", "length_ang": 1.036, "bond_order": 0.64}]}, {"point": "intermediate 1", "what": "an adduct", "molecules": "Si₄H₁₁O⁻ + HF + 3 H₂O", "free_energy_at_25_C_kJ_per_mol": {"ωB97M-V": 115.8, "PBE0-D3(BJ)": 110.5, "r²SCAN-D4": 109.2, "LC-ωPBE-D3(BJ)": 126.6, "CCSD(T)": 127.1, "ωB97M-V in C-PCM": 98.6}, "energy_without_thermal_terms_by_ωB97M-V_kJ_per_mol": 42.5, "centre": "Si2", "centre's_charge": 0.38, "centre's_neighbours": [{"atoms": "Si2–Si4", "group": "SiH₃, which leaves", "length_ang": 2.343, "bond_order": 0.96, "charge": 0.33}, {"atoms": "Si2–Si1", "group": "SiH₃", "length_ang": 2.55, "bond_order": 0.71, "charge": 0.12, "angle_from_the_leaving_atom": 88}, {"atoms": "Si2–Si3", "group": "SiH₃", "length_ang": 2.342, "bond_order": 0.96, "charge": 0.33, "angle_from_the_leaving_atom": 116}, {"atoms": "Si2–O8", "group": "OH", "length_ang": 1.871, "bond_order": 0.38, "charge": -0.87, "hydrogen_bonds_accepted": 2, "angle_from_the_leaving_atom": 96}, {"atoms": "Si2–H13", "group": "H", "length_ang": 1.495, "bond_order": 0.88, "charge": -0.16, "angle_from_the_leaving_atom": 121}]}, {"point": "saddle 2", "what": "Between the two ends of its descents, Si2–Si4 breaks.", "unstable_mode_per_cm": "75i", "that_mode_mostly_changes": ["Si2–Si4"], "free_energy_at_25_C_kJ_per_mol": {"ωB97M-V": 140.4, "PBE0-D3(BJ)": 137.2, "r²SCAN-D4": 137.5, "LC-ωPBE-D3(BJ)": 158.0, "CCSD(T)": 152.7, "ωB97M-V in C-PCM": 132.9}, "energy_without_thermal_terms_by_ωB97M-V_kJ_per_mol": 68.4, "centre": "Si2", "centre's_charge": 0.56, "centre's_neighbours": [{"atoms": "Si2–Si4", "group": "SiH₃, which leaves", "length_ang": 3.038, "bond_order": 0.3, "charge": -0.15}, {"atoms": "Si2–Si1", "group": "SiH₃", "length_ang": 2.337, "bond_order": 0.97, "charge": 0.34, "angle_from_the_leaving_atom": 80}, {"atoms": "Si2–Si3", "group": "SiH₃", "length_ang": 2.333, "bond_order": 0.97, "charge": 0.36, "angle_from_the_leaving_atom": 78}, {"atoms": "Si2–O8", "group": "OH", "length_ang": 1.713, "bond_order": 0.65, "charge": -0.84, "hydrogen_bonds_accepted": 2, "angle_from_the_leaving_atom": 81}, {"atoms": "Si2–H13", "group": "H", "length_ang": 1.522, "bond_order": 0.79, "charge": -0.22, "angle_from_the_leaving_atom": 173}]}, {"point": "intermediate 2", "what": "an intermediate with the bond broken and a new group on the centre", "molecules": "Si₃H₈O + SiH₃⁻ + HF + 3 H₂O", "free_energy_at_25_C_kJ_per_mol": {"ωB97M-V": 126.5, "PBE0-D3(BJ)": 125.7, "r²SCAN-D4": 121.1, "LC-ωPBE-D3(BJ)": 145.9, "CCSD(T)": 138.1, "ωB97M-V in C-PCM": 118.1}, "energy_without_thermal_terms_by_ωB97M-V_kJ_per_mol": 63.1, "centre": "Si2", "centre's_charge": 0.65, "centre's_neighbours": [{"atoms": "Si2–Si4", "group": "SiH₃, which leaves", "length_ang": 4.072, "bond_order": 0.03, "charge": -0.21}, {"atoms": "Si2–Si1", "group": "SiH₃", "length_ang": 2.346, "bond_order": 0.98, "charge": 0.38, "angle_from_the_leaving_atom": 149}, {"atoms": "Si2–Si3", "group": "SiH₃", "length_ang": 2.355, "bond_order": 0.96, "charge": 0.34, "angle_from_the_leaving_atom": 72}, {"atoms": "Si2–O8", "group": "OH", "length_ang": 1.674, "bond_order": 0.74, "charge": -0.88, "hydrogen_bonds_accepted": 2, "angle_from_the_leaving_atom": 47}, {"atoms": "Si2–H13", "group": "H", "length_ang": 1.492, "bond_order": 0.91, "charge": -0.15, "angle_from_the_leaving_atom": 98}]}, {"point": "saddle 3", "what": "Between the two ends of its descents, H21 moves from F6 to O7, H22 moves from O7 to O8 and H25 moves from O8 to Si4.", "unstable_mode_per_cm": "969i", "that_mode_mostly_changes": ["O8–H25", "Si4–H25"], "free_energy_at_25_C_kJ_per_mol": {"ωB97M-V": 127.2, "PBE0-D3(BJ)": 122.2, "r²SCAN-D4": 109.9, "LC-ωPBE-D3(BJ)": 143.6, "CCSD(T)": 142.0, "ωB97M-V in C-PCM": 118.7}, "energy_without_thermal_terms_by_ωB97M-V_kJ_per_mol": 67.3, "centre": "Si2", "centre's_charge": 0.68, "centre's_neighbours": [{"atoms": "Si2–Si4", "group": "SiH₃, which leaves", "length_ang": 3.997, "bond_order": 0, "charge": -0.04}, {"atoms": "Si2–Si1", "group": "SiH₃", "length_ang": 2.359, "bond_order": 0.95, "charge": 0.32, "angle_from_the_leaving_atom": 70}, {"atoms": "Si2–Si3", "group": "SiH₃", "length_ang": 2.351, "bond_order": 0.97, "charge": 0.35, "angle_from_the_leaving_atom": 143}, {"atoms": "Si2–O8", "group": "OH", "length_ang": 1.65, "bond_order": 0.8, "charge": -0.96, "hydrogen_bonds_accepted": 1, "angle_from_the_leaving_atom": 45}, {"atoms": "Si2–H13", "group": "H", "length_ang": 1.496, "bond_order": 0.89, "charge": -0.17, "angle_from_the_leaving_atom": 109}], "other_changing_bonds": [{"atoms": "Si4–H25", "length_ang": 1.882, "bond_order": 0.49}, {"atoms": "F6–H21", "length_ang": 1.068, "bond_order": 0.48}, {"atoms": "O7–H21", "length_ang": 1.309, "bond_order": 0.34}, {"atoms": "O8–H25", "length_ang": 1.194, "bond_order": 0.43}]}, {"point": "the products' complex", "molecules": "Si₃H₈O + SiH₄ + F⁻ + 3 H₂O", "free_energy_at_25_C_kJ_per_mol": {"ωB97M-V": -10.7, "PBE0-D3(BJ)": 8.2, "r²SCAN-D4": -5.8, "LC-ωPBE-D3(BJ)": 3.1, "CCSD(T)": -0.6, "ωB97M-V in C-PCM": -14.4}, "energy_without_thermal_terms_by_ωB97M-V_kJ_per_mol": -75.7, "centre": "Si2", "centre's_charge": 0.69, "centre's_neighbours": [{"atoms": "Si2–Si4", "group": "SiH₄, which leaves", "length_ang": 4.228, "bond_order": 0, "charge": 0.57}, {"atoms": "Si2–Si1", "group": "SiH₃", "length_ang": 2.356, "bond_order": 0.96, "charge": 0.34}, {"atoms": "Si2–Si3", "group": "SiH₃", "length_ang": 2.357, "bond_order": 0.96, "charge": 0.34}, {"atoms": "Si2–O7", "group": "OH", "length_ang": 1.658, "bond_order": 0.77, "charge": -0.91, "hydrogen_bonds_accepted": 1}, {"atoms": "Si2–H13", "group": "H", "length_ang": 1.489, "bond_order": 0.92, "charge": -0.14}]}], "barrier": {"at_25_C_kJ_per_mol": {"ωB97M-V": 140.4, "PBE0-D3(BJ)": 137.2, "r²SCAN-D4": 137.5, "LC-ωPBE-D3(BJ)": 158.0, "CCSD(T)": 152.7, "ωB97M-V in C-PCM": 132.9}, "range_over_the_methods_kJ_per_mol": 25.1, "that_range_as_percent_of_ωB97M-V's_barrier": 18, "by_ωB97M-V_it_runs": "from the separate reactants to saddle 2", "its_parts_by_ωB97M-V_kJ_per_mol": {"energy_in_a_vacuum": -3.4, "the_continuum": 71.7, "zero_point_energy": 6.4, "thermal_enthalpy": -6.0, "minus_T_times_entropy": 71.7}, "the_same_rise_by_the_structures'_B3LYP-D4_kJ_per_mol": 157.4}, "rates": [{"celsius": 25, "barrier_by_ωB97M-V_kJ_per_mol": 140.4, "log10_of_the_rate_per_second_with_1_mol_per_L_of_etchant": {"ωB97M-V": -11.8, "PBE0-D3(BJ)": -11.3, "r²SCAN-D4": -11.3, "LC-ωPBE-D3(BJ)": -14.9, "CCSD(T)": -14.0, "ωB97M-V in C-PCM": -10.5}, "log10_of_the_dilute_rate_constant_from_the_separate_reactants_by_ωB97M-V_L_per_mol_s": -11.8}, {"celsius": 80, "barrier_by_ωB97M-V_kJ_per_mol": 152.9, "log10_of_the_rate_per_second_with_1_mol_per_L_of_etchant": {"ωB97M-V": -9.7, "PBE0-D3(BJ)": -9.3, "r²SCAN-D4": -9.3, "LC-ωPBE-D3(BJ)": -12.3, "CCSD(T)": -11.6, "ωB97M-V in C-PCM": -8.6}}], "net_reaction": {"about": "That bond's reaction with the neutral reagent, between separate molecules in the continuum with no explicit water, each at 1 mol/L but for water, which is pure. Against eight measured equilibria, ωB97M-V's net reactions are 28 kJ/mol (109%) too favourable for the four in which HF replaces a borate's OH, and 6 (47%) off on average for the rest.", "smiles": "O + [SiH3][SiH]([SiH3])[SiH3] >> O[SiH]([SiH3])[SiH3] + [SiH4]", "free_energy_at_25_C_kJ_per_mol": {"ωB97M-V": -60.4, "PBE0-D3(BJ)": -39.5, "r²SCAN-D4": -52.9, "LC-ωPBE-D3(BJ)": -45.9, "CCSD(T)": -53.1, "ωB97M-V in C-PCM": -64.4}, "energy_without_thermal_terms_by_ωB97M-V_kJ_per_mol": -42.9}, "other_saddles_or_held_points": {"about": "These are the structures' own B3LYP-D4 energies, with no thermal terms, above the reactants' complex. None is on the paths above.", "list": [{"between": ["the reactants' complex", "the products' complex"], "is_a_saddle": true, "energy_kJ_per_mol": 115.1, "changing_bonds_ang": ["Si–Si 3.10", "Si–H 2.58"]}]}, "starts_in_the_search": 8368, "series": ["Si–SiH₃, with H or SiH₃ on the centre, in which what changes is the number of SiH₃ groups on the centre", "SiH–SiH₃, with SiH₃ or GeH₃ on the centre, in which what changes is the number of GeH₃ groups on the centre", "MH with three M′H₃ groups, one of which leaves, in which what changes is the elements M and M′", "SiH–SiH₃, with SiH₃ or OSiH₃ on the centre, in which what changes is the number of OSiH₃ groups on the centre", "SiH(SiH₃)₂–SiH₃ with each etchant"], "structures_ang": {"the separate cluster": ["Si -0.854 -2.035 -0.219", "Si -0.554 0.232 0.304", "Si -0.176 1.452 -1.663", "Si 1.281 0.477 1.745", "H 0.366 -2.557 -0.890", "H -1.093 -2.835 1.012", "H -2.010 -2.222 -1.136", "H -1.780 0.748 0.977", "H 1.048 0.942 -2.337", "H 0.017 2.896 -1.365", "H -1.322 1.314 -2.602", "H 1.491 1.907 2.096", "H 1.077 -0.292 3.001", "H 2.510 -0.028 1.078"], "the reactants' complex": ["Si 0.982 -0.813 1.682", "Si 0.485 1.475 1.851", "Si 1.558 2.804 0.241", "Si -1.838 1.759 1.687", "O -2.810 -2.082 0.030", "F -1.265 -2.139 -2.060", "O 2.024 -0.283 -1.848", "O 1.167 -2.981 -1.824", "O -0.683 0.371 -2.252", "H 2.422 -1.052 1.407", "H 0.170 -1.442 0.613", "H 0.636 -1.472 2.971", "H 0.930 1.943 3.197", "H 1.431 4.237 0.625", "H 0.941 2.627 -1.096", "H 3.005 2.473 0.151", "H -2.557 0.858 2.628", "H -2.234 3.162 1.980", "H -2.274 1.431 0.303", "H -2.199 -2.110 -0.758", "H -2.261 -1.749 0.754", "H 1.862 -1.251 -1.804", "H 1.118 0.080 -1.961", "H 1.253 -3.369 -0.940", "H 0.208 -2.700 -1.892", "H -0.956 -0.589 -2.180", "H -1.115 0.812 -1.505"], "saddle 1": ["Si 1.073 -1.286 2.526", "Si 0.954 0.723 1.337", "Si -0.529 2.400 2.013", "Si 1.897 0.854 -0.798", "O -1.310 -0.936 -3.378", "F 1.722 -2.944 -0.931", "O -0.894 -0.030 0.339", "O -0.540 -2.167 -1.006", "O -1.731 1.239 -1.782", "H 0.028 -2.298 2.211", "H 2.398 -1.937 2.307", "H 0.983 -1.013 3.992", "H 2.235 1.285 2.012", "H -0.995 3.206 0.849", "H 0.064 3.364 2.987", "H -1.748 1.837 2.661", "H 1.133 0.254 -1.921", "H 2.120 2.290 -1.143", "H 3.245 0.217 -0.787", "H -2.154 -1.261 -3.726", "H -1.537 -0.111 -2.874", "H -1.597 -0.204 0.983", "H 0.745 -2.588 -0.971", "H -0.784 -1.861 -1.912", "H -0.673 -1.323 -0.420", "H -2.654 1.499 -1.654", "H -1.452 0.792 -0.914"], "intermediate 1": ["Si 0.764 2.381 2.087", "Si 0.579 0.707 0.172", "Si 2.504 -0.316 1.029", "Si 0.934 2.497 -1.298", "O -3.233 -2.486 -0.968", "F -0.291 -2.978 2.214", "O -0.631 -2.886 -0.175", "O 0.210 -0.565 -1.148", "O -2.227 -0.292 -2.261", "H 2.060 3.089 2.386", "H -0.215 3.524 1.995", "H 0.409 1.765 3.417", "H -0.778 0.405 0.722", "H 3.639 0.651 0.995", "H 2.324 -0.707 2.458", "H 2.969 -1.545 0.315", "H 1.132 2.140 -2.736", "H -0.223 3.441 -1.264", "H 2.132 3.281 -0.881", "H -2.980 -1.647 -1.433", "H -1.596 -2.837 -0.393", "H -0.443 -2.924 1.205", "H -0.258 -2.031 -0.547", "H -3.806 -2.206 -0.238", "H 0.910 -0.675 -1.811", "H -1.307 -0.341 -1.881", "H -2.578 0.559 -1.959"], "saddle 2": ["Si 0.162 2.478 0.714", "Si 0.676 0.205 0.538", "Si 2.839 -0.289 1.256", "Si 2.339 1.287 -1.763", "O -3.011 0.187 1.740", "F -3.357 -2.980 -0.936", "O -0.565 -3.458 -0.526", "O -0.030 -0.687 -0.744", "O -2.770 -0.654 -0.841", "H 1.393 3.283 0.933", "H -0.509 2.983 -0.516", "H -0.766 2.778 1.850", "H -0.221 -0.454 1.576", "H 3.438 -1.381 0.440", "H 3.714 0.909 1.133", "H 2.910 -0.744 2.681", "H 1.771 1.451 -3.163", "H 2.850 2.694 -1.536", "H 3.646 0.598 -2.109", "H -2.092 -0.017 1.989", "H -3.081 1.149 1.842", "H -1.531 -3.458 -0.656", "H -0.324 -2.510 -0.593", "H -3.130 -1.971 -0.891", "H 0.389 -0.452 -1.593", "H -1.781 -0.640 -0.894", "H -2.961 -0.307 0.069"], "intermediate 2": ["Si 2.237 -1.927 1.716", "Si -0.027 -1.553 1.229", "Si -0.625 -2.597 -0.796", "Si -2.880 0.741 -0.554", "O 0.693 2.251 2.666", "F 1.739 3.526 0.304", "O 1.440 1.358 -0.672", "O -0.233 0.103 1.103", "O -0.058 1.222 -2.935", "H 3.092 -1.459 0.594", "H 2.649 -1.207 2.951", "H 2.477 -3.381 1.917", "H -0.866 -2.106 2.331", "H -2.094 -2.638 -1.017", "H -0.122 -3.999 -0.806", "H 0.002 -1.875 -1.936", "H -2.630 0.779 -2.064", "H -4.056 -0.223 -0.587", "H -3.663 2.043 -0.460", "H 1.073 2.805 1.959", "H 1.608 2.610 -0.160", "H 0.867 0.878 -0.024", "H 0.926 1.343 -1.522", "H 0.351 1.466 2.186", "H -1.127 0.374 0.629", "H 0.187 0.430 -3.440", "H -0.961 1.036 -2.612"], "saddle 3": ["Si -2.014 -1.246 -1.416", "Si -1.123 -1.971 0.644", "Si -2.521 -1.203 2.372", "Si 1.816 -0.829 -1.812", "O 2.872 2.067 0.526", "F -0.857 2.329 0.752", "O 0.758 0.992 1.870", "O 0.419 -1.427 0.861", "O 0.912 2.775 -1.308", "H -1.914 0.232 -1.552", "H -1.353 -1.861 -2.599", "H -3.460 -1.607 -1.481", "H -1.187 -3.466 0.655", "H -3.886 -1.780 2.226", "H -2.644 0.279 2.349", "H -2.001 -1.595 3.712", "H 3.229 -0.285 -1.761", "H 1.966 -1.911 -2.858", "H 1.145 0.251 -2.643", "H 3.438 1.393 0.119", "H -0.156 1.716 1.276", "H 0.645 0.053 1.530", "H 1.610 1.314 1.473", "H 2.269 2.362 -0.200", "H 0.992 -1.228 -0.168", "H 0.181 2.643 -0.667", "H 0.866 2.001 -1.897"], "the products' complex": ["Si 0.211 2.090 -1.858", "Si -0.033 1.519 0.415", "Si -2.333 1.426 0.925", "Si -0.636 -1.704 3.085", "O 3.510 0.256 -0.102", "F 0.509 -1.781 -0.809", "O 0.799 0.132 0.780", "O 2.537 -1.188 -2.316", "O -1.900 -1.811 -1.800", "H -0.502 3.366 -2.138", "H 1.641 2.264 -2.230", "H -0.369 1.036 -2.732", "H 0.567 2.599 1.245", "H -2.596 1.211 2.372", "H -2.952 2.721 0.527", "H -3.015 0.344 0.164", "H -1.320 -2.543 4.104", "H -1.528 -1.565 1.910", "H -0.355 -0.374 3.674", "H 2.647 0.272 0.361", "H 0.655 -0.668 0.167", "H 0.628 -2.368 2.691", "H 3.289 -0.207 -0.940", "H 1.723 -1.433 -1.793", "H 2.218 -0.620 -3.032", "H -2.409 -1.188 -1.261", "H -0.984 -1.789 -1.412"]}, "run_times": ["search by a learned potential (OrbMol-v2) plus a model of solvation (27 atoms): 1,149 s on 32 vCPUs (AMD EPYC).", "convergence of saddles, with the descents to their ends, by B3LYP-D4 in C-PCM water, in PySCF, 6 runs (27 atoms): 316 to 1,682 s each on 8 vCPUs (AMD EPYC).", "relaxation of the lowest candidates by B3LYP-D4 in C-PCM water, in PySCF, 5 runs (27 atoms): 52 to 543 s each on 8 vCPUs (AMD EPYC).", "vibrations by B3LYP-D4 in C-PCM water, in PySCF, 8 runs (14 to 27 atoms): 98 to 1,193 s each on 16 vCPUs (AMD EPYC, Intel Xeon).", "search by a learned potential (OrbMol-v2) plus a model of solvation, 3 runs (12 to 14 atoms): 17 to 417 s each on 16 vCPUs (AMD EPYC).", "relaxation of the lowest candidates by B3LYP-D4 in C-PCM water, in PySCF, 5 runs (3 to 14 atoms): 15 to 125 s each on 4 vCPUs (AMD EPYC).", "vibrations by B3LYP-D4 in C-PCM water, in PySCF, 4 runs (3 to 13 atoms): 7 to 205 s each on 4 vCPUs (AMD EPYC).", "search by a learned potential (OrbMol-v2) plus a model of solvation, 2 runs (3 to 5 atoms): 10 to 16 s each on 4 vCPUs (AMD EPYC).", "def2-TZVPD single points in PySCF, in four functionals in SMD water, and in ωB97M-V also in C-PCM and a vacuum, 12 runs (3 to 27 atoms): 18 to 729 s each on 4 vCPUs (AMD EPYC, Intel Xeon)."]}